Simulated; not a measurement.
{"formula": "LiSr2(CN2)Br3", "space_group": "Fd-3m", "property": "point defect", "of": {"defect": "interstitial Br"}, "method": {"name": "HSE06 supercell at one k-point, with the atoms held where r²SCAN left them after a search in PBEsol, and corrected for its size", "program": "VASP 6.6.1, with our DFT code for the band gap and the permittivities, and pydefect 0.10.1 for the correction"}, "notes": ["Only its likeliest places were calculated, so a lower one may have been missed. Only the nearest neighbours are listed, so longer bonds may be left out.", "The remaining notes are on the crystal's structure and ground state.", "The gap in r²SCAN is typically 20 to 30% too narrow, by our tests."], "caution": "Some of these results are doubtful; see the notes after them.", "values": {"host_band_gap_eV": 5.22, "stable_charges": [1, -1], "further_charges_may_be_stable": true, "transition_levels": [{"charges": "+1/-1", "above_valence_band_eV": 1.2, "below_conduction_band_eV": 4.03}]}, "structure": {"origin_choice": 2, "cell": {"a": 14.632}, "sites": [["Li", "16c", 0, 0, 0], ["Sr", "32e", 0.2783, 0.2783, 0.2783], ["C", "16d", 0.5, 0.5, 0.5], ["N", "32e", 0.4517, 0.4517, 0.4517], ["Br", "48f", 0.3211, 0.125, 0.125]], "relaxed_in": "r²SCAN", "starting_structure": "a calculated one from the Materials Project"}, "ground_state": {"method": "r²SCAN", "program": "our DFT code", "energy_above_hull_meV_per_atom": 0, "magnetic_order": "none"}, "notes_on_the_results": {"notes": ["Charges from +3 to −1 were calculated, in a supercell of 72 atoms whose images lie 10.3 Å apart. There, at one mean-value k-point, away from Γ, VASP relaxed 22 defect structures with PBEsol, and then, with r²SCAN, the best at each charge that the defect held. A relaxation stops, often at its first step in the second functional, once it is predicted to gain under 4 meV more in the first or 8 meV in the second, and that gain is counted. One that runs out of steps may have up to 50 meV left. The size correction (after Kumagai and Oba) uses a static permittivity of 12.5.", "VASP then ran HSE06 on three of the defect's structures and on the perfect cell, with the atoms held. Those are the states that were stable in r²SCAN or might become so, and the hybrid hasn't tested any other charge. The valence-band top is the perfect cell's highest level, moved by r²SCAN's step from its k-point to the true top, and the gap of 5.2 eV is HSE06's by our DFT code.", "As the Fermi level rises through the gap, the defect's charge goes from +1 to −1. (+1/−1) lies 1.20 eV above the valence-band top and 4.03 eV below the conduction-band bottom. It takes more than one electron at once, but there the charge 0 lies 0.05 eV higher, so near that a negative U isn't shown.", "Counting from the valence-band top, the study from r²SCAN's energies, in the same gap, has (+1/0) at 1.22 eV; (0/−1) at 1.22 eV.", "At a charge of −1, it has 2 Li at 2.49 to 2.51 Å and 1 Sr at 3.47 Å, and one Li atom has moved 1.1 Å towards it. At a charge of +1, it has 1 Br at 2.51 Å and 2 Li at 2.89 to 2.92 Å, and one Br atom has moved 1.2 Å away from it.", "HSE06 often makes so wide a gap too narrow, by a few tenths of an eV or, in the widest, by over 2 eV, so levels may lie further from one edge or both than is given, and one just inside the true gap may be missed."], "on_the_method": {"known_error": "This sort of defect wasn't checked systematically, but donors' levels deeper than 0.1 eV were 0.3 eV from measured ones on average, and anion vacancies' 0.5 eV."}}, "run_times": {"this_property": ["Our DFT code, r²SCAN single point (36 atoms, 16 k-points): 15 s on 4 vCPUs (Intel Xeon).", "Our DFT code, HSE06 single point (36 atoms, 2×2×2 k-mesh): 86 s on 16 vCPUs (Intel Xeon).", "Our DFT code, r²SCAN single point with band energies (36 atoms, 3×3×3 k-mesh, bands at 4 k-points): 48 s on 4 vCPUs (Intel Xeon).", "Our DFT code, r²SCAN DFPT Γ-point phonons, permittivity and Born charges with their ground state (36 atoms, 16 k-points, further k-points of its own for the field's response): 2.1 min on 16 vCPUs (Intel Xeon).", "pydefect, finite-size charge corrections, 30 runs: 2 to 4 s each on 4 vCPUs, summing to 80 s.", "Its runs, timed or not, include those on the perfect crystal, and the semilocal search for the defect's structures."]}}